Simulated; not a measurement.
{"formula": "In2Ga4Al", "space_group": "Cmmm", "property": "relaxed structure and formation energy", "method": {"name": "r²SCAN", "program": "dft", "known_error": "On alloys and other crystals with few anions or none in our tests, it missed measured formation enthalpies by 0.05 eV per atom and volumes by 1.5% on average. Its competing phases and elements may have used any of our builds. Put on one zero, their energies agreed within 0.13 meV per atom in nine of ten, but about one magnetic run in fifty ended in another state."}, "notes": ["A learned potential took the relaxation's first steps, and DFT finished it. No distortion of lower symmetry was looked for, except any that an order of spins or orbitals brings, so the crystal may be unstable against one.", "The hull is built from a list of measured and predicted phases of these elements, in the same method. Most of those were relaxed by a learned potential and then loosely by DFT, which in a few left the potential's cell as it was.", "The states at the Fermi level are averaged over about 0.1 eV.", "A label such as Ga1 counts that element's sites, in the structure's order.", "The formation energy is relative to tetragonal In, α-Ga and fcc Al.", "Our list of phases has no other structure of this formula, so none was compared."], "values": {"formation_energy_eV_per_atom": 0.109, "energy_above_hull_meV_per_atom": 109, "cohesive_energy_eV_per_atom": 2.71, "band_gap_eV": 0.0, "states_at_fermi_level_per_eV_per_atom": 0.39, "unenhanced_sommerfeld_coefficient_mJ_per_K2_per_mol_of_atoms": 0.93, "density_g_per_cm3": 6.32, "volume_Å3_per_atom": 20.11, "magnetic_order": "none", "dimensions_of_bonding": 3, "is_polar": false, "nearest_neighbours_Å": {"Ga–Al": 2.82, "Ga–Ga": 2.9, "In–In": 3.02}, "neighbours": {"In": "6 In (2 at 3.02, 2 at 3.09 and 2 at 3.28 Å) and 4 Ga at 3.19 Å", "Ga1": "4 Al at 2.82 Å and 8 Ga (4 at 2.90, 2 at 3.02 and 2 at 3.09 Å) [cuboctahedron]", "Ga2": "8 Ga (4 at 2.90, 2 at 3.02 and 2 at 3.09 Å) and 4 In at 3.19 Å [cuboctahedron]", "Al": "8 Ga at 2.82 Å and 4 Al (2 at 3.02 and 2 at 3.09 Å) [cuboctahedron]"}, "lowest_mixture_of_other_formulas": [{"formula": "Ga", "share_of_atoms": 0.571}, {"formula": "In", "share_of_atoms": 0.286}, {"formula": "Al", "share_of_atoms": 0.143}], "energy_above_that_mixture_meV_per_atom": 109}, "structure": {"cell": {"a": 3.088, "b": 30.169, "c": 3.022}, "sites": [["In", "4i", 0, 0.2021, 0], ["Ga", "4i", 0, 0.0602, 0], ["Ga", "4j", 0, 0.3758, 0.5], ["Al", "2c", 0.5, 0, 0.5]], "relaxed_in": "r²SCAN", "before_relaxation": {"source": "a calculated one from the Alexandria database", "space_group": "Cmmm", "cell": {"a": 3.16, "b": 29.456, "c": 3.162}, "sites": [["In", "4i", 0, 0.202, 0], ["Ga", "4i", 0, 0.0609, 0], ["Ga", "4j", 0, 0.3748, 0.5], ["Al", "2c", 0.5, 0, 0.5]]}}, "notes_on_the_results": {"notes": ["No moments survive from a start with parallel spins."]}, "run_times": {"relaxation_and_ground_state": ["The learned potential PET-MAD, first guess at the structure, which DFT may not use (7 atoms): 11 s on 4 vCPUs (AMD EPYC).", "r²SCAN single point, 3 runs (7 atoms): from 6 s (240 k-points, light settings) to 9 s (240 k-points, spin-polarised, light settings) on 4 vCPUs (AMD EPYC), summing to 24 s.", "r²SCAN relaxation, 2 runs (7 atoms): 13 s (280 k-points, 9 steps) and 29 s (640 k-points, 11 steps) on 16 vCPUs (AMD EPYC).", "r²SCAN single point with band energies (7 atoms, 320 k-points, bands at 286 k-points): 7 s on 16 vCPUs (AMD EPYC).", "Together these used 15 vCPU-minutes."]}}